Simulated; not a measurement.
{"formula": "Fe2Al5", "space_group": "P6_3/mmc", "property": "magnetic ground state among collinear orders", "method": {"name": "r²SCAN", "program": "dft", "known_error": "On metals of V to Ni other than oxides and halides in our tests, it told rightly whether a magnet has a net moment or is an antiferromagnet in 82 of 96, made strong magnets' net moments 14% too large on average, and gave moments to 13 of 22 that have no magnetic order. Its competing phases and elements may have used one too. Put on one zero, their energies agreed within 0.13 meV per atom in nine of ten, but about one magnetic run in fifty ended in another state."}, "notes": ["The moments are spins alone, and a site's is that within a sphere whose radius is about 0.4 of its atom's shortest bond.", "A label such as Fe1 counts that element's sites, in the structure's order.", "r²SCAN puts the magnetic metals Cr, Fe and Co too low in energy beside many of their compounds, so one that has been made can seem unstable, most of all where that element is among its competing phases.", "r²SCAN can give a metal moments that are too large, or that the real one lacks, and can choose the wrong order."], "caution": "Some of these results are doubtful; see the notes after them.", "values": {"magnetic_order": "antiferromagnetic", "kind_of_order_is_decided_in_this_method": true, "net_moment_μB_per_formula_unit": 0.0, "site_moments_μB": {"Fe1": [1.26, -1.26], "Fe2": [1.89, -1.89], "Al2": [0.04, -0.04]}, "list_of_orders": [{"order": "the ground state's order (spins opposed in none of the Fe2–Fe2 pairs at 2.70 Å, all of the Fe1–Fe2 pairs at 3.84 Å and all of the Fe2–Fe2 pairs at 4.21 Å)", "energy_meV_per_magnetic_atom": -60}, {"order": "spins opposed in none of the Fe2–Fe2 pairs at 2.70 Å, all of the Fe1–Fe2 pairs at 3.84 Å and half of the Fe2–Fe2 pairs at 4.21 Å", "energy_meV_per_magnetic_atom": -7.9}, {"order": "spins opposed in 1/3 of the Fe2–Fe2 pairs at 2.70 Å, 5/6 of the Fe1–Fe2 pairs at 3.84 Å and 2/3 of the Fe2–Fe2 pairs at 4.21 Å", "energy_meV_per_magnetic_atom": -4.6}, {"order": "parallel spins", "energy_meV_per_magnetic_atom": 0}]}, "structure": {"cell": {"a": 7.599, "c": 7.802}, "sites": [["Fe", "2c", "1/3", "2/3", 0.25], ["Fe", "6h", 0.8792, 0.7584, 0.25], ["Al", "2a", 0, 0, 0], ["Al", "6h", 0.5319, 0.0638, 0.25], ["Al", "12k", 0.1981, 0.3962, 0.0514]], "relaxed_in": "r²SCAN", "starting_structure": "a guess, made by putting other elements into another crystal's structure, and relaxing or resizing it with learned potentials"}, "ground_state": {"method": "r²SCAN", "program": "dft", "energy_above_hull_meV_per_atom": 14}, "notes_on_the_results": {"notes": ["By their coarse meshes of k-points, the list's energies can be several meV off.", "Spins are parallel out to 2.75 Å, and opposed in all of the Fe1–Fe2 pairs at 3.85 Å and in all of the Fe2–Fe2 pairs at 4.21 Å.", "This is the lowest state found from 20 collinear starts. The list's distances and energies, per Fe, are from rougher runs with fewer k-points, on the structure relaxed from parallel spins. With the two compared states relaxed and with the full k-points, this state lies 70 meV per Fe below parallel spins. The list leaves out further states, from −1.4 up."]}}